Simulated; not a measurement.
{"formula": "Cu2Pt3O8", "space_group": "C2/m", "property": "magnetocrystalline anisotropy and orbital moments", "method": {"name": "r²SCAN with spin–orbit coupling, by second variation with a local stand-in for r²SCAN's exchange–correlation kernel in the spins' response", "program": "dft", "known_error": "On insulators with first-row d³ or high-spin d⁵ ions in our tests, it missed the measured anisotropy by up to 0.35 meV per magnetic atom."}, "notes": ["The finest k-mesh has 2,688 points, with 90 empty bands and a smearing of 0.1 eV.", "The remaining notes are on the crystal's structure and ground state.", "In our tests on ten oxides and oxychlorides of divalent Cu, the gap in r²SCAN with a U missed measured ones by 0.4 eV on average, and was from 1.0 too narrow to 0.4 too wide.", "r²SCAN+U can choose the wrong magnetic order, or give one to a crystal that really has none.", "Where Cu is beyond divalent, the gap and the moments can be false: r²SCAN with a U gave both to LaCuO₃, whose films are paramagnetic metals (Wang et al., arXiv:2504.07369, 2025)."], "caution": "Some of these results are doubtful; see the notes after them.", "values": {"anisotropy_constant_MJ_per_m3": null}, "structure": {"cell": {"a": 9.49, "b": 5.966, "c": 5.328, "beta": 101.09}, "sites": [["Cu", "4i", 0.2921, 0, 0.9396], ["Pt", "2a", 0, 0, 0], ["Pt", "4h", 0, 0.2525, 0.5], ["O", "4i", 0.1067, 0, 0.3627], ["O", "4i", 0.3937, 0, 0.6272], ["O", "8j", 0.1239, 0.2289, 0.8563]], "relaxed_in": "r²SCAN+U (U = 3 eV on Cu)", "starting_structure": "a calculated one from the Alexandria database"}, "ground_state": {"method": "r²SCAN+U", "program": "dft", "energy_above_hull_meV_per_atom": 79, "magnetic_order": "antiferromagnetic"}, "notes_on_the_results": {"notes": ["None of the figures below is given as a value, since r²SCAN loses the gap that the crystal has in its ground state.", "Spin–orbit coupling is added to the collinear state by second variation. In r²SCAN the spin moments within atomic spheres are Cu ±0.59 μB. This calculation leaves out the U, so its moments and gap differ from the ground state's.", "The easiest direction comes out as b. Spins along [1 0 0.30] cost 0.311 meV per magnetic atom more, and along [0.01 0 1], the hardest, 0.728. The barrier between the first two is K = 0.67 MJ/m³, to within about 0.05 from the k-points and their smearing.", "Orbital moments within atomic spheres, in second variation, with the spins along b and then along [1 0 0.30], and positive where parallel to the atom's spin: Cu 0.025 and 0.042 μB.", "In the calculated order, spins are opposed in all of the Cu–Cu pairs at 3.19 Å and in all at 3.87 Å. The real crystal's pattern can be another."]}, "run_times": {"this_property": ["r²SCAN single point with force-theorem magnetic anisotropy, 3 runs (13 atoms, spin-polarised): from 67 s (5×5×5 k-mesh) to 10 min (336 k-points, 2,688-point k-mesh for the non-self-consistent bands) on 16 vCPUs (Intel Xeon), summing to 14 min.", "pymatgen, Ewald sums of magnetic dipoles: 1 s on 4 vCPUs (AMD EPYC).", "Together these used 3.8 vCPU-hours."]}}